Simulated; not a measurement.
{"film": "amorphous In–Ga–Zn oxide (In:Ga:Zn = 4:2:3)", "defect": "an oxygen vacancy", "method": "Plane-wave PAW DFT in VASP 6.6.1, with the potentials In_d, Ga_d_GW, Zn, O and H, at 450 eV, in a periodic amorphous cell of about 72 metal atoms, made self-consistent at the one k-point (¼, ¼, ¼). Each run begins with a rough one in PBEsol, which in a charged cell gives a BRMIX warning, as it starts from neutral atoms. Every run is a single point at a structure that r²SCAN relaxed in our DFT code, in a cell that a learned potential had quenched. A defect's structure is a minimum from a search about one site. It needn't be the lowest there, nor its charge the stable one. The cell has one defect for about 100 O, and a uniform background cancels any charge. Its O are matched to the perfect film's by the least movement, which also names any vacant site, and a distance from the defect is from the nearest of that site and its H. The O K edge is the absorption of X-rays by one O's 1s electron, in the dipole approximation, as the mean of three polarisations. The cell is made self-consistent, without spin, with a whole 1s electron or half of one taken from that O and from the cell, in the meta-GGA r²SCAN or LAK. With that density held, the empty levels are found at four special k-points. A line's energy is its level, plus the cost in total energy of the whole hole in the same functional, plus one constant for each method, which puts crystalline ZnO's highest peak at 537.6 eV, the median of seven published spectra, which span 1.1 eV. Lines are Gaussians, 1 eV wide at half height, and there are no vibrations or excitations of a second electron. Everything is for 528 to 548 eV. The edge is where the cross-section first reaches 0.25 Mb, the mean energy is weighted by it, and a peak is a maximum that stands out by 3% of the highest. An initial-state shift is the depth of r²SCAN's 1s level with no hole, less the mean in the perfect cell. For that, the levels of the half of the atoms that lie furthest from the defect are aligned with the perfect cell's. The O is the hydroxyl's, or at a vacancy the one within 4 Å whose level the vacancy changes most, up or down. It's compared with the O at the same site of the perfect film. A film's spectrum would be the mean over all its O. The initial-state shifts aren't corrected for the charged defect's periodic images or background. In, Ga and Zn count as bonded to O within 2.65, 2.35 and 2.5 Å, and to H within 2.45, 2.2 and 2.25, and H to O within 1.3.", "film's_making": "The film is modelled by 6 cubic, periodic and stoichiometric cells of 168 atoms, with no surface and no hydrogen of their own. A learned potential cooled each from a melt, at 10 K/ps from 1,900 to 700 K, at no pressure. 2 more of this film's cells were dropped for beginning to crystallise. r²SCAN relaxed the cells to zero pressure, though a cube keeps a shear stress of about 1 GPa, and aged them: it put a vacancy (neutral, and +2) or a proton at each O, or a hydride beside each metal atom, relaxed, undid that and relaxed again, and kept any form that was over 0.04 eV lower with no O–O or metal–metal bond. A wider search can still find lower ones. A sputtered or ALD film isn't made so, and its structure may differ.", "known_errors": "At three sites in r²SCAN with a whole hole, a 3×3×3 mesh in place of the four k-points changed the cross-section by 1% on average, and moved the edge and peaks by at most 0.1 eV, though a faint peak can come or go. No larger cell was tried, and no second code has repeated a spectrum.", "lab_check": "Six measured peaks of crystalline β-Ga₂O₃, In₂O₃ and Mg(OH)₂ were compared with our nearest ones. On the scale that we had fixed beforehand, from the highest peaks of ZnO and MgO, r²SCAN's with a whole hole were 1.0 eV off on average, or 30% of the peaks' spacing, which misses our bar of 15%. That matched different peaks of MgO, so after seeing the spectra we set the scale here on ZnO alone. On it the miss is 0.5 eV (15%) with a whole hole in either functional, which is no fresh test. Half a hole does as well on the oxides, but gives no separate first peak in the hydroxide. The heights weren't checked, and we found no measured spectrum of a film like these or of a defect.", "series": "O K edges: oxygen vacancies in amorphous In–Ga–Zn oxide (In:Ga:Zn = 4:2:3)", "cell": {"name": "cell 3, site 76", "atoms_with_no_defect": "In32 Ga16 Zn24 O96", "side_Å": 13.0, "film's_density_g/cm³": 6.04}, "charge": "+2", "metals_about_the_vacant_site_in_the_perfect_film": "In4", "atoms_within_4_Å_of_the_defect_or_described_below,_by_their_numbers_in_this_cell,_xyz_in_Å": "the vacant site: 0.00 0.00 0.00; In 27: 0.72 1.47 1.56; O 140: 0.67 -1.68 -1.39; In 16: -1.81 1.02 -0.99; O 93: -0.75 2.33 0.31; O 127: -2.35 -0.01 0.88; In 0: 1.50 0.09 -2.09; In 29: -1.30 -1.66 1.51; O 87: -0.08 1.34 -2.31; O 74: 0.00 -0.26 2.82; O 77: 2.31 0.10 1.64; O 99: 0.56 -2.56 1.62; O 150: 2.91 1.15 -0.93; In 26: -1.20 -2.12 -2.19; O 156: -2.40 -0.50 -2.25; O 80: -1.69 -2.88 -0.23; Ga 46: 1.66 -1.19 2.84; Zn 50: 3.62 -0.38 0.17; In 10: 1.22 -3.45 -0.18; O 119: 1.58 3.33 0.91; Ga 34: 0.03 3.96 -0.20", "about_this_form": ["The perfect film here is a lower form of the cell, to which the search for this defect led."], "O": "atom 140", "is": "the most changed O within 4 Å", "neighbours_(and_how_many_O_each_metal_has)": "In at 2.08 Å (4 O), In at 2.09 Å (5 O), In at 2.21 Å (6 O)", "from_the_defect_Å": 2.28, "in_the_perfect_film": "In at 2.07 Å (5 O), In at 2.13 Å (5 O), In at 2.16 Å (6 O)", "moved_from_there_Å": 0.55, "initial-state_shift_in_r²SCAN_eV": 0.37, "of_which_the_change_from_the_perfect_film_eV": 0.54, "absorption_in_the_perfect_film": {"cross-section_in_Mb_at_every_0.5_eV_from_528_eV": {"r²SCAN, whole hole": "0.00 0.00 0.00 0.00 0.03 0.09 0.21 0.47 0.87 1.18 1.14 0.91 0.68 0.49 0.45 0.48 0.49 0.48 0.49 0.54 0.56 0.56 0.55 0.54 0.55 0.59 0.56 0.48 0.39 0.33 0.33 0.36 0.39 0.38 0.37 0.39 0.40 0.43 0.41 0.38 0.35", "r²SCAN, half a hole": "0.00 0.00 0.00 0.02 0.05 0.13 0.27 0.48 0.78 1.13 1.30 1.19 0.86 0.67 0.65 0.64 0.58 0.56 0.62 0.65 0.64 0.65 0.65 0.66 0.68 0.71 0.68 0.56 0.46 0.42 0.42 0.44 0.44 0.42 0.44 0.45 0.47 0.47 0.44 0.41 0.38", "LAK, whole hole": "0.00 0.00 0.00 0.01 0.03 0.10 0.23 0.51 0.90 1.16 1.11 0.89 0.66 0.47 0.44 0.47 0.47 0.46 0.49 0.54 0.54 0.53 0.53 0.51 0.53 0.55 0.54 0.46 0.37 0.33 0.34 0.36 0.39 0.38 0.37 0.39 0.41 0.41 0.39 0.35 0.33"}, "peaks_in_eV_(and_Mb)": {"r²SCAN, whole hole": "532.7 (1.21), 540.6 (0.59), 546.6 (0.43)", "r²SCAN, half a hole": "533.0 (1.30), 540.6 (0.71), 546.1 (0.48)", "LAK, whole hole": "532.6 (1.18), 540.6 (0.55), 546.4 (0.41)"}, "edge_eV": {"r²SCAN, whole hole": 531.1, "r²SCAN, half a hole": 530.95, "LAK, whole hole": 531.05}, "mean_energy_eV": {"r²SCAN, whole hole": 538.23, "r²SCAN, half a hole": 538.25, "LAK, whole hole": 538.17}}, "absorption_with_the_defect": {"cross-section_in_Mb_at_every_0.5_eV_from_528_eV": {"r²SCAN, whole hole": "0.00 0.00 0.00 0.00 0.01 0.06 0.18 0.49 0.94 1.16 1.05 0.81 0.70 0.64 0.55 0.49 0.49 0.53 0.53 0.50 0.47 0.51 0.55 0.52 0.48 0.50 0.52 0.51 0.48 0.43 0.42 0.42 0.39 0.40 0.41 0.37 0.35 0.35 0.35 0.34 0.32", "r²SCAN, half a hole": "0.00 0.00 0.00 0.00 0.03 0.09 0.23 0.50 0.87 1.17 1.15 1.05 0.96 0.81 0.68 0.63 0.64 0.65 0.62 0.57 0.58 0.64 0.65 0.61 0.61 0.63 0.64 0.62 0.55 0.50 0.51 0.48 0.48 0.47 0.43 0.41 0.41 0.42 0.39 0.37 0.37", "LAK, whole hole": "0.00 0.00 0.00 0.00 0.02 0.08 0.20 0.56 0.98 1.12 1.00 0.79 0.70 0.64 0.53 0.47 0.47 0.50 0.50 0.49 0.46 0.49 0.53 0.50 0.46 0.47 0.49 0.49 0.48 0.45 0.43 0.42 0.39 0.40 0.40 0.35 0.35 0.35 0.34 0.33 0.31"}, "peaks_in_eV_(and_Mb)": {"r²SCAN, whole hole": "532.5 (1.16), 536.7 (0.54), 539.0 (0.55), 541.0 (0.52)", "r²SCAN, half a hole": "532.7 (1.20), 538.8 (0.65)", "LAK, whole hole": "532.5 (1.12), 536.9 (0.50), 539.0 (0.53)"}, "edge_eV": {"r²SCAN, whole hole": 531.17, "r²SCAN, half a hole": 531.04, "LAK, whole hole": 531.09}, "mean_energy_eV": {"r²SCAN, whole hole": 538.19, "r²SCAN, half a hole": 538.24, "LAK, whole hole": 538.14}}, "change_from_the_perfect_film_eV": {"edge": {"r²SCAN, whole hole": 0.07, "r²SCAN, half a hole": 0.09, "LAK, whole hole": 0.04}, "mean energy": {"r²SCAN, whole hole": -0.04, "r²SCAN, half a hole": -0.01, "LAK, whole hole": -0.04}}, "run_times": ["r²SCAN ground state, with core levels and field gradients, in VASP, 2 runs (167 to 168 atoms): 560 to 651 s each on 16 vCPUs (AMD EPYC).", "r²SCAN single point with a core hole, and its absorption at that density, in VASP, 2 runs (167 to 168 atoms): 2,198 to 3,005 s each on 16 vCPUs (AMD EPYC, Intel Xeon).", "r²SCAN single point with half a core hole, and its absorption at that density, in VASP, 2 runs (167 to 168 atoms): 1,440 to 1,831 s each on 16 vCPUs (AMD EPYC, Intel Xeon).", "LAK single point with a core hole, and its absorption at that density, in VASP, 2 runs (167 to 168 atoms): 2,266 to 2,336 s each on 16 vCPUs (AMD EPYC, Intel Xeon).", "LAK ground state, with core levels and field gradients, in VASP, 2 runs (167 to 168 atoms): 560 to 704 s each on 16 vCPUs (AMD EPYC, Intel Xeon)."]}